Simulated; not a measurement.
{"property": "core-level binding energies and their shifts (XPS)", "surface": "bare NiAl(110)", "species": "NH2 (amino radical), adsorbed whole. Its N is bonded to 1 Al and 1 Ni of the surface.", "structure_from": "r²SCAN+rVV10 in our DFT code relaxed it, after a search with a learned potential. It's the lowest structure found in which the adsorbate stays whole, and its reactions, which may lead lower, weren't searched for. In that functional it lies at -2.96 eV from the clean slab and the free adsorbate.", "series": ["Core levels after adsorption of NHx on bare NiAl(110), changing the number of H", "Core levels after adsorption of the radicals CH3, NH2, OH and F on bare NiAl(110), changing the element", "Core levels after adsorption of NH2 on bare silicides and aluminides, changing the compound"], "slab": "The slab was cut from the bulk crystal, with 4 atomic layers. The lowest 2 are held at the bulk's places. Here its cell has 32 Ni, 32 Al, N and 2 H in all, on 0.92 nm², which makes 1.08 of the added species per nm².", "definition": "A binding energy is the energy that takes one electron out of that atom's core shell, with the other electrons relaxed and the nuclei held, as in the main line of an X-ray photoelectron spectrum (XPS). It counts from the Fermi level. For a shift from a gas, the clean face's work function is added. A shift is this line less the other, so that a positive one is a higher binding energy. Its initial-state part is the change in the depth of the shell's Kohn–Sham level without a hole, and its final-state part is the rest, which is negative where the hole is better screened. Satellites, multiplets and vibrations are left out.", "method": "Plane-wave PAW DFT in VASP 6.6.1, in r²SCAN, RPBE and PBEsol, all on that one structure, with a cutoff of 450 eV, real-space projectors, Gaussian smearing of 0.15 eV, a Γ-centred 3×3 mesh, and the Coulomb kernel cut off across the vacuum. The PAW files are Ni, Al_GW, N_GW and H. Each energy is the difference of two self-consistent total energies, with and without the hole (ΔSCF). The hole is spherical and has no spin, and the rest of the core is frozen. The runs have no spin. The electron goes to the Fermi level. Our own classical correction, for a charge and its mirror image with the calculated dipole, takes out the repulsion of the hole's periodic images. Charges are Bader's, from critic2, and count the hole's own. They're only a rough guide to a shift, since a hole makes its atom's basin swell, and the border between two atoms of one element moves easily. So a species' gain of Bader electrons overstates what the hole draws from the slab, most of all where its atom is bonded to the surface. A bond here is a distance within about 0.4 Å of the sum of two covalent radii.", "scale": "The calculation gives only differences, so each functional is made to match one measured line of each element, which no shift depends on: N 1s at 405.52 eV in NH3 gas (as given by Jana and Herbert, 2023); Ni 2p3/2 at 852.8 eV from the Fermi level in NiAl (as given by Hsu et al., 1988); Al 2p3/2 at 72.7 eV from the Fermi level in aluminium (as given by Preobrajenski et al., 2021).", "known_errors": "Our lab check was on faces of metals, clean and with atoms or small molecules. r²SCAN missed 19 measured shifts of the substrate's own top atoms by 0.07 eV on average, or 20% of their mean size (RPBE by 0.06 eV and PBEsol by 0.06 eV), and by 0.1 at most, and had the right sign in 15 of the 15 of 0.2 eV or more. It missed 34 binding energies by 0.20 eV on average, or 0.05% (RPBE by 0.26 eV and PBEsol by 0.27 eV), and by 0.7 at most. In a change of those from one species or surface to another it missed by 0.29 eV, or 23% of the changes' mean size. That met our own marks. It had no case like this one, with such a species on this sort of substrate, so these values' errors may be larger. The scale of Al is set in a metallic crystal, and carries over to other materials less well. On such scales r²SCAN's binding energies of gases were off from measurements by -0.1 to +0.1 eV for Sn, -1.2 to -0.3 eV for Ti, -1.1 to -0.3 eV for Cr, +0.3 to +0.4 eV for Fe and +0.2 to +0.9 eV for Co (at most 0.3%), and no other element was tested. A distance between such a line and another element's has that error too, and shifts between like compounds should be surer. On the molecules by which we chose the PAW files, r²SCAN's shifts differed on average from those of all-electron PySCF, whose whole core relaxes, by 0.04 eV for N (1%; 8 molecules; 0.02 eV in the final-state part alone), 0.08 eV for Ni (8%; 3 molecules; 0.23 eV in the final-state part alone) and 0.15 eV for Al (6%; 6 molecules; 0.09 eV in the final-state part alone). In tests on Al, Cu or Ru, a line moved by 0.02 eV on average and 0.07 at most with the holes twice as far apart, at the same coverage (6 holes, in PBEsol); by 0.01 eV on average and 0.02 at most with a finer k-mesh (6 holes, in PBEsol); by 0.04 eV on average and 0.14 at most with a cutoff of 600 eV and exact projectors (6 holes, in r²SCAN). At the top of a tall species the holes' distance moved one by 0.11 eV. No thicker slab of a metal was tested. No shift of a surface species from a free molecule was checked against measurements, and such a one also has the error of the face's vacuum level. The lines are for this coverage, and include the field of the species in the other cells. In three PBEsol tests outside metals, a quarter of the coverage moved a line by 0.14 to 0.37 eV, or 14 to 27% of the species' change to the vacuum level. A line also depends on its structure: bonds 0.02 Å shorter moved one molecule's Hf 4f by 0.22 eV.", "substrate": {"about": "Its own lines are of a hole in a supercell of 128 atoms of the bulk crystal, at the slab's calculated lattice. The scales' crystals have lattices of their own, so even a pure metal's line can differ a little from the one that sets its scale.", "binding_energy_eV": {"Ni 2p3/2": {"r²SCAN": 852.87, "RPBE": 852.87, "PBEsol": 852.87}, "Al 2p3/2": {"r²SCAN": 72.42, "RPBE": 72.48, "PBEsol": 72.46}}, "clean_face's_work_function_eV": {"r²SCAN": 4.83, "RPBE": 4.62, "PBEsol": 4.81}, "work_function_with_the_species_in_r²SCAN_eV": 4.36}, "lines": [{"line": "N 1s", "atom": "N1", "which_is": "N in NH2, bonded to 2 H, and to Al and Ni of the surface", "atoms_like_it_with_itself": 1, "bond_lengths_ang": {"H": [1.01, 1.01], "surface Al": [1.91], "surface Ni": [2.02]}, "height_over_the_clean_face's_outermost_heavy_atom_ang": 1.5, "binding_energy_eV": {"r²SCAN": 398.0, "RPBE": 398.03, "PBEsol": 398.12}, "shifts": [{"from": "free NH3's N bonded to 3 H", "eV": {"r²SCAN": -2.69, "RPBE": -2.87, "PBEsol": -2.59}, "initial-state_part_in_r²SCAN_eV": 1.56, "final-state_part_in_r²SCAN_eV": -4.25}], "in_r²SCAN": {"bader_charge_without_and_with_the_hole_e": [-1.5, -1.4], "species'_gain_of_bader_electrons_with_the_hole": 0.44, "correction_for_the_hole's_images_already_included_eV": -0.01}}, {"line": "Ni 2p3/2", "atom": "Ni2", "which_is": "surface Ni bonded to 6 Al and 4 Ni, and to N of the species", "atoms_like_it_with_itself": 1, "bond_lengths_ang": {"Al": [2.46, 2.46, 2.47, 2.48, 2.57, 2.58], "Ni": [2.82, 2.89, 2.93, 2.98], "species N": [2.02]}, "height_over_the_clean_face's_outermost_heavy_atom_ang": 0.0, "binding_energy_eV": {"r²SCAN": 852.52, "RPBE": 852.51, "PBEsol": 852.52}, "shifts": [{"from": "the substrate's own line", "eV": {"r²SCAN": -0.35, "RPBE": -0.36, "PBEsol": -0.35}, "initial-state_part_in_r²SCAN_eV": -0.11, "final-state_part_in_r²SCAN_eV": -0.24}], "in_r²SCAN": {"bader_charge_without_and_with_the_hole_e": [-1.15, -0.44], "correction_for_the_hole's_images_already_included_eV": 0.0}}, {"line": "Al 2p3/2", "atom": "Al3", "which_is": "surface Al bonded to 6 Ni and 4 Al, and to N of the species", "atoms_like_it_with_itself": 1, "bond_lengths_ang": {"Ni": [2.44, 2.47, 2.58, 2.59, 2.61, 2.65], "Al": [2.85, 2.95, 2.97, 3.01], "species N": [1.91]}, "height_over_the_clean_face's_outermost_heavy_atom_ang": 0.1, "binding_energy_eV": {"r²SCAN": 72.67, "RPBE": 72.71, "PBEsol": 72.7}, "shifts": [{"from": "the substrate's own line", "eV": {"r²SCAN": 0.25, "RPBE": 0.24, "PBEsol": 0.24}, "initial-state_part_in_r²SCAN_eV": 0.24, "final-state_part_in_r²SCAN_eV": 0.01}], "in_r²SCAN": {"bader_charge_without_and_with_the_hole_e": [1.83, 0.54], "correction_for_the_hole's_images_already_included_eV": 0.0}}], "agreement_of_the_functionals": {"shifts_whose_sign_they_agree_on": 3, "shifts_whose_sign_they_disagree_on": 0, "their_mean_span": "0.10 eV, or 9% of the shifts' mean size"}, "clean_face's_top_atoms'_binding_energies_in_r²SCAN_eV": ["Al bonded to 6 Ni and 4 Al, 0.0 Å deep: 72.25", "Ni bonded to 6 Al and 4 Ni, 0.2 Å deep: 852.50", "Al bonded to 8 Ni and 6 Al, 2.1 Å deep: 72.27", "Ni bonded to 8 Al and 6 Ni, 2.1 Å deep: 852.83"], "structure": {"about": "In Å, with z along the outward normal. The atoms with lines are numbered, and the rest of the species and the slab's nearest atoms follow.", "cell_ang": [[11.43, 0.0, 0.0], [-5.715, 8.082, 0.0], [0.0, 0.0, 19.0]], "atoms": ["N1 0.00 0.00 0.00", "Ni2 -0.78 1.02 -1.56", "Al3 0.67 -1.11 -1.40", "H -0.67 -0.39 0.66", "H 0.66 0.56 0.53", "Ni 2.09 -3.07 -1.70", "Al 0.62 0.97 -3.58", "Al -2.24 2.99 -1.50", "Al -2.21 0.97 -3.57", "Ni -0.82 -3.05 -1.73", "Al 0.66 3.03 -1.55", "Al -2.30 -1.06 -1.61", "Ni 2.06 -1.02 -3.59", "Ni -0.77 -1.05 -3.58", "Ni 2.19 1.02 -1.78", "Ni -0.80 2.97 -3.59", "Al 3.51 -1.05 -1.50", "Ni -3.71 0.98 -1.70", "Al 0.65 -3.07 -3.61"]}, "run_times": ["the ground state of a slab in VASP, in PBEsol and then RPBE and then r²SCAN (67 atoms): 829 s on 16 vCPUs (AMD EPYC).", "a core hole of a slab in VASP, in PBEsol and then RPBE and then r²SCAN, 3 runs (67 atoms): 803 to 819 s each on 16 vCPUs (AMD EPYC)."]}